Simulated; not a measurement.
{"formula": "TaMnNi2", "space_group": "P4/mmm", "property": "magnetic ground state among collinear orders", "method": {"name": "r²SCAN", "program": "dft", "known_error": "On metals of V to Ni other than oxides and halides in our tests, it told rightly whether a magnet has a net moment or is an antiferromagnet in 82 of 96, made strong magnets' net moments 14% too large on average, and gave moments to 13 of 22 that have no magnetic order. Its competing phases and elements may have used any of our builds. Put on one zero, their energies agreed within 0.13 meV per atom in nine of ten, but about one magnetic run in fifty ended in another state."}, "notes": ["The moments are spins alone, and a site's is that within a sphere whose radius is about 0.4 of its atom's shortest bond.", "The values with spin–orbit coupling rest on a further run, with no atom moved and the spins started along c. All the others leave it out.", "Moments that are too large can reverse the polarisation's sign, as they do in iron.", "In our tests r²SCAN made most magnetic metals' net moments too large, a few by over half. A weak moment can be several times too large, and even a large one may not be real."], "caution": "Some of these results are doubtful; see the notes after them.", "structure": {"cell": {"a": 3.648, "c": 3.755}, "sites": [["Ta", "1a", 0, 0, 0], ["Mn", "1c", 0.5, 0.5, 0], ["Ni", "2e", 0, 0.5, 0.5]], "relaxed_in": "r²SCAN", "starting_structure": "a calculated one from the Alexandria database"}, "values": {"magnetic_order": "ferromagnetic", "kind_of_order_is_decided_in_this_method": true, "net_moment_μB_per_formula_unit": 1.9, "magnetisation_T": 0.44, "site_moments_μB": {"Ta": -0.47, "Mn": 2.52, "Ni": 0.09}, "spin_polarisation_at_fermi_level_percent": -91, "with_spin_orbit": {"sizes_of_spin_moments_μB": {"Ta": 0.46, "Mn": 2.53}, "net_spin_moment_μB_per_formula_unit": 1.91}, "without_it_on_the_same_k_points": {"sizes_of_spin_moments_μB": {"Ta": 0.47, "Mn": 2.53}, "net_spin_moment_μB_per_formula_unit": 1.89}, "list_of_orders": [{"order": "parallel spins", "energy_meV_per_magnetic_atom": 0}, {"order": "spins opposed in none of the Mn–Mn pairs at 3.64 Å and half at 3.76 Å", "energy_meV_per_magnetic_atom": 100}, {"order": "spins opposed in none of the Mn–Mn pairs at 3.64 Å and all at 3.76 Å", "energy_meV_per_magnetic_atom": 179}, {"order": "spins opposed in half of the Mn–Mn pairs at 3.64 Å and none at 3.76 Å", "energy_meV_per_magnetic_atom": 256}, {"order": "spins opposed in all of the Mn–Mn pairs at 3.64 Å and none at 3.76 Å", "energy_meV_per_magnetic_atom": 268}]}, "ground_state": {"method": "r²SCAN", "program": "dft", "energy_above_hull_meV_per_atom": 101}, "notes_on_the_results": {"notes": ["By their coarse meshes of k-points, the list's energies can be several meV off.", "The polarisation is averaged over about 0.1 eV, and is negative since it favours the minority spin.", "The opposed moments on Ta are too small to count in the order's name, and over 0.5 μB they would make it ferrimagnetic.", "This is the lowest state found from 13 collinear starts. The list's distances and energies, per Mn, are from rougher runs with fewer k-points, on the structure relaxed from parallel spins. With the two compared states relaxed and with the full k-points, the best other state of short period (spins opposed in none of the pairs at 3.64 Å and all at 3.76 Å) lies 176 meV per Mn higher. An order that turns over less often, as with two layers up and two down, or unevenly, as with one spin in four, lies closer to parallel spins, at +100 meV per Mn in the rougher runs, but isn't counted as the best other state. The list leaves out further states, from +300 up."]}}